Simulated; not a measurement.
{"formula": "Ni8InSn2", "space_group": "Immm", "property": "plasma frequency and Fermi velocity", "method": {"name": "r²SCAN", "program": "The DFT code and BoltzTraP2 26.3.1", "known_error": "In our tests on 28 metals, its plasma frequencies missed the measured ones by 13% in the median and were mostly too high, most of all in the magnets Fe and FeSn, at 1.7 and 2.6 times the measured."}, "notes": ["BoltzTraP2 interpolated the bands from 1513 irreducible k-points. The sums over the Fermi surface are at 300 K, without spin–orbit coupling. The plasma frequency is Drude's, unscreened. All electrons are taken to have one mean free path λ, which isn't calculated. Correlations that make electrons heavier are left out.", "These are the figures of the magnetic order that is given, and can change much with that order."], "caution": "The crystal's structure or ground state is in some doubt; see the notes after the results.", "values": {"plasma_frequency_eV": 3.89, "rms_fermi_velocity_1e5_m_per_s": 3.3, "resistivity_times_mean_free_path_1e-16_ohm_m2": 12.0, "lowest_plasma_frequency_eV": 3.59, "highest_plasma_frequency_eV": 4.41, "resistivity_times_mean_free_path_along_best_axis_1e-16_ohm_m2": 9.4, "resistivity_times_mean_free_path_along_worst_axis_1e-16_ohm_m2": 14.3, "spin_polarisation_of_current_percent": 15}, "structure": {"cell": {"a": 3.652, "b": 7.326, "c": 11.026}, "sites": [["Ni", "4g", 0, 0.2435, 0], ["Ni", "4i", 0, 0, 0.1737], ["Ni", "8l", 0, 0.2538, 0.3295], ["In", "2b", 0, 0.5, 0.5], ["Sn", "4j", 0.5, 0, 0.3472]], "relaxed_in": "r²SCAN", "starting_structure": "a calculated one from the Alexandria database"}, "ground_state": {"method": "r²SCAN", "program": "dft", "energy_above_hull_meV_per_atom": 90, "magnetic_order": "ferromagnetic", "kind_of_order_is_decided_in_this_method": false}, "notes_on_the_results": {"notes": ["The plasma frequency is 4.41 eV along b, 3.60 along a and 3.59 along c, with a root mean square of 3.89.", "The resistivity times λ is 9.40 × 10⁻¹⁶ Ω m² along b, 13.6 along c and 14.3 along a, with a harmonic mean of 12.0.", "The mean plasma frequency is 2.95 eV for the majority spin and 2.53 eV for the minority spin, which add in squares. In these sums the two spins have 0.30 and 0.42 states per eV and atom, with root-mean-square velocities of 3.89 and 2.82 × 10⁵ m/s. With one relaxation time, the current's spin polarisation is 15%, in favour of the majority spin.", "The remaining notes are on the crystal's structure and ground state.", "The magnetic order is undecided, since the lowest states are too close to rank with confidence. DFT often gives a metal weak moments that the real one lacks, so this one's may not be real."]}, "run_times": {"this_property": ["r²SCAN single point with band energies, 11 runs (11 atoms, 675 k-points, spin-polarised): from 56 s (bands at 98 k-points) to 2.3 min (bands at 221 k-points) on 16 vCPUs (Intel Xeon), summing to 15 min.", "BoltzTraP2, band interpolation and Boltzmann transport, 4 runs (11 atoms, 16 bands): from 7 s (98 irreducible k-points) to 23 s (1,513 irreducible k-points) on 4 vCPUs (AMD EPYC), summing to 49 s.", "Together these used 4.0 vCPU-hours."]}}